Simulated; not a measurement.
{"property": "migration barrier of a dopant or an impurity", "host": "CdTe", "host_structure": "zinc-blende", "guest": "F", "defect": "interstitial F", "charge": -1, "unpaired_electrons": 0, "choice_of_charge": "A rough first look in r²SCAN tried the charges +1 and −1. This one was taken as the lowest of those over part of the gap. It needn't be the stable one at a given Fermi level.", "definition": "The highest point of the lowest path that was found on which the guest can travel without end in at least one direction, counted from the defect's lowest form (a form is a relaxed local minimum), at a fixed charge and spin. As for diffusion in equilibrium, the path needn't pass through that form, though a guest that starts there has to get out of it first. The guest may take a host atom's site while that atom stays beside it (within 3.3 Å for the lowest form, unless the path has a lower one, and about 4.7 Å on the way, or 0.3 Å more in the larger cell). It leaves out the energy to form the defect, and any trapping at others.", "method": "Plane-wave PAW DFT in our DFT code, on the host's r²SCAN lattice, with the supercell fixed and all atoms free. Forms were relaxed from many starts and joined by climbing-image elastic bands, in r²SCAN at 420 eV, in 64 sites with 2×2×2 k-points. The search then went on from its low forms and hops in 128 sites with one mean-value k-point. In all it took 37 relaxations and 7 bands in r²SCAN. r²SCAN's barrier is from single points on the deciding structures, at 520 eV with 2×2×2 k-points. HSE06's adds to each of those the change from r²SCAN to HSE06 in the 64-site cell, where both relaxed the forms and the bands. HSE06 had no search of its own. The barrier has no spin polarisation. Single points at 420 eV, with the searches' k-points, then tested the lowest form and the highest saddle against r²SCAN's triplet and, if that lay under 2.5 eV above, against a start with opposite spins. Warnings about magnetism can come from those. A charged cell has a uniform background, and no correction, which would nearly cancel in a barrier. There is no zero-point, thermal, spin–orbit or added dispersion term.", "known_errors": "Against measured barriers of interstitials, r²SCAN missed 13 in covalent semiconductors, mostly silicon, by 0.11 eV on average (at worst 0.75 too low); 5 of H, Li and He in TiO₂, SnO₂ and In₂O₃ by 0.42 eV on average (at worst 1.15 too low); and 10 loosely measured ones, most in nitrides, by 0.43 eV on average (at worst 1.15 too low). HSE06 did about as well. None was of a halogen or in HfO₂, ZrO₂ or Al₂O₃, and a measured barrier can include trapping or be along a harder direction. The search can miss a lower form or path. A second one, with other random starts and twice the effort, moved 3 of 97 barriers by over 0.1 eV. VASP, on the same structures, came within 0.02 eV of 18 r²SCAN barriers of closed-shell defects in hosts with a gap, on average, and 0.11 at worst.", "migration_barrier_eV": {"r2SCAN": 0.98, "HSE06": 0.9}, "r2SCAN_barrier_is_for_travel": "in all three dimensions", "directions": {"about": "These are r²SCAN's as relaxed, and those by extent count from form A. Directions and planes are in the conventional cell, and stand for their equivalents, which together may span more dimensions than one path does. All but the lowest had a lighter search, and so are upper bounds.", "r2SCAN_barriers_by_extent_of_travel_eV": {"in all three dimensions": 0.98}}, "path": {"about": "Structures and energies here are r²SCAN's as relaxed, before the final single points, and energies count from form A. A letter stands for all of a form's copies by symmetry, and a hop may be taken either way. Up to five of the lowest forms are listed, with those on the path. Other atoms than those named may lie well off their sites.", "forms": {"A": {"r2SCAN_energy_eV": 0.0, "is": "F between the sites. Nearest to the guest are 4 Cd at 2.46 to 2.47 Å."}}, "hops": [{"hop": 1, "between": ["A", "A"], "largest_moves": "F by 4.7 Å", "r2SCAN_energies_along_it_eV": [0.0, 0.17, 0.72, 0.98, 0.72, 0.16, 0.0], "is_the_highest": true}], "a_sequence_of_hops_that_repeats": [1], "at_the_highest_saddle": "Nearest to the guest are 1 Cd at 2.23 Å."}, "r2SCAN_as_relaxed_by_sites_in_the_supercell_eV": {"64": 0.98, "128": 0.98, "64, for the larger cell's form and saddle": 0.98}, "structures": {"about": "The cells are the host's r²SCAN ones. The atoms are those within 4.5 Å of the guest, in Å from it, as r²SCAN relaxed them. The saddle needn't lie beside the lowest form.", "space_group": "F-43m (216)", "conventional_cell_ang": [[6.557, 0.0, 0.0], [0.0, 6.557, 0.0], [0.0, 0.0, 6.557]], "supercell_ang": [[0.0, 13.115, 13.115], [13.115, 0.0, 13.115], [13.115, 13.115, 0.0]], "lowest_form": ["F 0.00 0.00 0.00", "Cd 1.42 -1.42 1.42", "Cd 1.42 1.42 -1.42", "Cd -1.43 1.43 1.43", "Cd -1.43 -1.43 -1.43", "Te 3.40 0.00 0.00", "Te -0.01 -3.40 0.00", "Te -0.01 0.00 -3.41", "Te -0.01 3.41 0.00", "Te -0.01 0.00 3.41", "Te -3.41 0.00 0.00"], "highest_saddle": ["F 0.00 0.00 0.00", "Cd 0.02 -2.23 -0.02", "Te -1.88 -1.24 1.88", "Te 1.90 -1.22 -1.90", "Te 1.66 2.14 1.62", "Te -1.62 2.15 -1.66", "Cd -0.06 0.48 3.13", "Cd -3.13 0.48 0.06", "Cd 3.19 0.49 -0.10", "Cd 0.10 0.49 -3.19", "Cd 0.02 3.76 -0.02"]}, "warnings_in_any_run_including_those_set_aside": {"cutoff_below_recommended": "The cutoff of 420 eV is below the recommended 500 eV.", "lost_moment": "An atom or the cell lost its initial magnetic moment."}, "run_times": ["a first look at one charge, with several r²SCAN relaxations side by side, in our DFT code (65 atoms): 2,018 s on 16 vCPUs (AMD EPYC).", "a stretch of the search, which is many r²SCAN relaxations and elastic bands, in our DFT code, 3 runs (65 to 129 atoms): 629 to 6,180 s each on 16 vCPUs (AMD EPYC).", "r²SCAN single point, in our DFT code, 2 runs (65 atoms): 131 to 136 s each on 16 vCPUs (AMD EPYC).", "r²SCAN single point, at the higher cutoff and on the finer mesh, in our DFT code, 2 runs (129 atoms): 390 to 407 s each on 16 vCPUs (AMD EPYC).", "relaxations in r²SCAN and then in HSE06, in our DFT code (65 atoms): 646 s on 16 vCPUs (AMD EPYC).", "elastic bands in r²SCAN and then in HSE06, with their ends' relaxations, in our DFT code (65 atoms): 1,304 s on 32 vCPUs (AMD EPYC).", "HSE06 single point, in our DFT code (65 atoms): 727 s on 16 vCPUs (AMD EPYC).", "r²SCAN single points that test a closed shell against spin-polarised states, in our DFT code (129 atoms): 725 s on 16 vCPUs (AMD EPYC).", "r²SCAN and HSE06 single points that test a closed shell against spin-polarised states, in our DFT code, 2 runs (65 atoms): 3,887 to 4,240 s each on 16 vCPUs (AMD EPYC)."]}